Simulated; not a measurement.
{"property": "adsorption energy", "adsorbate": "NH2", "adsorbate_name": "amino radical", "adsorbate_formula": "H2N", "surface": "Pt(111), with a quarter layer of O in fcc hollows (2×2)", "series": ["Adsorption of NHx on Pt(111), with a quarter layer of O in fcc hollows (2×2), changing the number of H", "Adsorption of the radicals CH3, NH2, OH and F on Pt(111), with a quarter layer of O in fcc hollows (2×2), changing the element", "Adsorption of NH2 on metals with adsorbed O, changing the metal, with its usual cover of O"], "definition": "The energy of the slab with one adsorbate, less those of the relaxed clean slab and the free adsorbate, so that a negative one means binding. It has no zero-point, thermal or spin–orbit term.", "method": "Plane-wave PAW DFT, with a dipole correction and Gaussian smearing of 0.2 eV, extrapolated to none. r²SCAN+rVV10 relaxed the slabs at a cutoff of 570 eV with a shifted 2×2 mesh, and their energies are single points with a Γ-centred 3×3 mesh. rev-vdW-DF2, vdW-DF2 and RPBE each relaxed the lowest structure and its references again, with no search of its own (so a looser form may be lower in it) and with the slab scaled to its own lattice, at 510 eV (570 for vdW-DF2). The free adsorbate is in a box, at Γ with 0.01 eV of smearing. The DFT code's cutoffs are the middle of a smooth edge, and its single points have its search for lower electronic states. The slab's runs have no spin, and that with the adsorbate was tested for a magnetic state.", "slab": "The slab was cut from the bulk crystal, with 4 atomic layers. The lowest 2 are held at the bulk's places. Its cell has 64 Pt and 4 O, and one adsorbate on one side, which is 0.94 per nm².", "search": "The learned potential PET-MAD with D3 and another learned potential proposed poses from 208 starts and 24 further moves. DFT took a few steps in 10 trials, and went on to relax 2. The search was for the whole molecule, and didn't look for its reactions, whose products may lie much lower. Starts were put in contact, so a barrier may lie between the gas and a structure here.", "known_errors": "This sort of face wasn't checked against measurements. On others r²SCAN+rVV10 mostly bound small adsorbates too strongly, with mean errors of 23% for atoms, radicals and CO on bare metals, 31% for other molecules there and 41% on bare conducting compounds. Against the RPA on its own structures, on Cu, Ru, Mo and TiN, r²SCAN+rVV10 bound molecules more strongly by 0.42 eV on average (44%, in 38 cases), and atoms and radicals by 0.45 eV (12%, in 17). rev-vdW-DF2 did so by 21% and 13%. In 70 random cases, two searches that were at least as thorough as this one differed by over 0.05 eV in five (by up to 1.2 eV, or about 50%), and in a sixth only one of them found a minimum with the molecule whole. So a lower structure is missed in a few per cent or more. In 25 cases, 1.3 to 2 times the area moved the energy by 0.02 eV on average (1%), and 0.19 at most. On ten metallic faces two more held layers moved CO's and O's energies by 0.06 eV on average (2%), and by 0.13 at most.", "adsorption_energy_eV": {"r²SCAN+rVV10": -2.3, "rev-vdW-DF2": -2.35, "vdW-DF2": -2.03, "RPBE": -1.7}, "agreement": "The 4 functionals agree on the sign. They span 0.65 eV, or 28% of r²SCAN+rVV10's value.", "in_r²SCAN+rVV10": {"geometry": {"about": "A bond here is a distance within 0.4 Å of the sum of two covalent radii, or 0.3 Å with H.", "binding": "Its N is bonded to 2 Pt of the surface.", "bonds_to_the_surface": {"adsorbate N (which had bonds to 2 H) to surface Pt": {"ang": [2.05], "bond_index_ICOBI": [0.47]}, "adsorbate N (which had bonds to 2 H) to surface Pt (which had 1 O among its neighbours)": {"ang": [2.07], "bond_index_ICOBI": [0.47]}}, "height_of_its_lowest_N_over_the_outermost_O_ang": 0.53, "its_most_changed_bonds_free_and_adsorbed_ang": {"N–H": [[1.026, 1.015], [1.026, 1.018]]}, "angles_free_and_adsorbed_deg": {"at its bonded N": [[102.8], [110.3]]}, "largest_move_in_the_slab_but_for_H_ang": {"Pt": 0.67}, "shortest_distance_to_its_periodic_images_ang": 9.59}, "parts_of_the_energy_eV": {"straining_the_slab": 0.72, "straining_the_adsorbate": 0.04, "joining_the_two_in_those_shapes": -3.06}, "rVV10's_term_within_the_whole_eV": -0.16, "bader_charges_e": {"net_on_the_adsorbate's_atoms": -0.13, "at_its_closest_bonds_before_and_after": {"surface Pt": [-0.06, 0.16], "adsorbate N (which had bonds to 2 H)": [-0.67, -0.97], "surface Pt (which had 1 O among its neighbours)": [0.25, 0.46]}}, "dipole_of_the_free_adsorbate_debye": 1.77, "work_function_clean_and_covered_eV": [5.89, 5.35], "d_band_centre_of_the_clean_site_from_the_fermi_level_eV": {"Pt": -2.42}, "moments_muB": {"free_adsorbate": 1.0, "clean_slab": 0.0, "slab_with_the_adsorbate": 0.0, "of_which_on_the_adsorbate_by_hirshfeld": 0.0}, "vibrations": {"about": "Harmonic and unscaled. The slab is fixed. Modes against the surface are rough, and those under 100 cm⁻¹ aren't listed.", "free_per_cm": [3455, 3361, 1531], "adsorbed_per_cm": [3536, 3428, 1544, 885, 857, 754, 487, 407, 258], "change_of_zero_point_energy_on_adsorption_eV": 0.24}, "other_relaxed_structures": [{"binding": "Its N is bonded to 1 Pt of the surface.", "closest_bonds": ["adsorbate N (which had bonds to 2 H) to surface Pt, 1.98 Å"], "energy_from_the_same_zero_eV": -2.02}], "structure": {"about": "In Å, from the slab's nearest atom, with z along the outward normal.", "cell_ang": [[11.102, 0.0, 0.0], [-5.551, 9.615, 0.0], [0.0, 0.0, 25.0]], "adsorbate": ["N -1.06 -0.25 1.74", "H -0.83 -1.09 2.26", "H -1.04 0.56 2.35"], "nearest_atoms_of_the_slab": ["Pt 0.00 0.00 0.00", "Pt -2.86 -0.28 0.71", "O -2.82 1.67 1.24", "O -0.04 -3.23 1.18", "Pt -1.49 -2.50 -0.07", "Pt -1.40 2.40 -0.01", "Pt 1.41 -2.41 0.05", "Pt 1.33 2.40 0.06", "O 2.78 1.56 1.20", "Pt -1.46 0.73 -2.24"]}}, "as_the_other_functionals_relaxed_it": {"rev-vdW-DF2": {"lattice_longer_by_percent": 0.7, "bond_from_its_N_to_Pt_ang": 2.06}, "vdW-DF2": {"lattice_longer_by_percent": 4.9, "bond_from_its_N_to_Pt_ang": 2.13}, "RPBE": {"lattice_longer_by_percent": 1.7, "bond_from_its_N_to_Pt_ang": 2.08}}, "orbital_levels_from_the_vacuum_eV": {"about": "An empty level within 1.2 eV of the vacuum is left out.", "r²SCAN+rVV10": {"free_adsorbate": {"highest_filled": -7.51, "lowest_empty": -3.56}}}, "runs_below": "They are those on the slab with its adsorbate, and any that ran out of memory. The references' had like inputs, and are left out with their warnings. The first steps were stopped after six on purpose, which the DFT code can call a failure.", "run_times": ["relaxations with a learned potential, and not DFT (71 atoms): 14 s on one shared H100.", "search for poses with the learned potential PET-MAD-S 1.6.0 and D3 (71 atoms): 343 s on 16 vCPUs (Intel Xeon).", "r²SCAN+rVV10 first steps from several poses in the DFT code, 3 runs (71 atoms): 288 to 688 s each on 8 vCPUs (AMD EPYC).", "r²SCAN+rVV10 relaxation (71 atoms): 115 s on 8 vCPUs (AMD EPYC).", "r²SCAN+rVV10 forces at displaced structures, for vibrations, in the DFT code (71 atoms): 1,215 s on 8 vCPUs (AMD EPYC).", "r²SCAN+rVV10 single point (71 atoms): 1,362 s on 16 vCPUs (AMD EPYC).", "r²SCAN+rVV10 single point (71 atoms): 309 s on 8 vCPUs (AMD EPYC).", "rev-vdW-DF2 relaxation (71 atoms): 229 s on 8 vCPUs (Intel Xeon).", "rev-vdW-DF2 single point (71 atoms): 156 s on 8 vCPUs (Intel Xeon).", "vdW-DF2 relaxation (71 atoms): 575 s on 8 vCPUs (Intel Xeon).", "vdW-DF2 single point (71 atoms): 199 s on 8 vCPUs (Intel Xeon).", "RPBE relaxation (71 atoms): 81 s on 8 vCPUs (AMD EPYC).", "RPBE single point (71 atoms): 92 s on 8 vCPUs (AMD EPYC)."]}